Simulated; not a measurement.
{"formula": "Sr3Pa2PuAs6", "space_group": "C2/m", "property": "electric field gradients and quadrupole couplings", "method": {"name": "r²SCAN+rVV10", "program": "dft", "known_error": "In our tests on 74 crystals, none a known magnet or with a U, 83 quadrupole couplings lay typically 10% from the measured ones, but small ones can be far off, and in four salts with nearly degenerate d orbitals Fe's Mössbauer splittings were mostly 1.6 to 3 times too large."}, "notes": ["The gradients are for atoms at rest. Vzz is the tensor's principal value of largest size. A coupling is the size of eQVzz/h, for the isotope's tabulated quadrupole moment Q (Stone, IAEA, INDC(NDS)-0833, 2021). A site's number counts its element's sites in the structure's order.", "Spin–orbit coupling is left out, which can move the gradients at and beside Pa and Pu. In our tests it moved some heavy elements' by next to nothing, and Bi's in Bi₂Se₃ by over half.", "The gradients are those of the magnetic state, whose order, uneven filling of the orbitals or slight distortion can give a site a gradient or an asymmetry that the structure's symmetry forbids. Where it makes a site's atoms differ, the largest is given. An NQR line leaves out the hyperfine field of that order, which would split it.", "The remaining notes are on the crystal's structure and ground state.", "Few compounds of Pa have been made, so a missing competing phase is likelier than usual.", "A partly filled 5f shell has several states in r²SCAN, and a calculation can end in one that is up to 0.1 eV per atom above the lowest, with another gap and another ranking of the magnetic orders. In our tests, r²SCAN's volumes for metals with moments on uranium, plutonium or americium ran from 6% too small to 15% too large.", "r²SCAN+rVV10 can give a metal moments that are too large, or that the real one lacks, and can choose the wrong order."], "caution": "Some of these results are doubtful; see the notes after them.", "structure": {"cell": {"a": 7.372, "b": 12.774, "c": 7.499, "beta": 109.15}, "sites": [["Sr", "2a", 0, 0, 0], ["Sr", "4g", 0, 0.3355, 0], ["Pa", "4h", 0, 0.167, 0.5], ["Pu", "2d", 0, 0.5, 0.5], ["As", "4i", 0.2301, 0, 0.7205], ["As", "8j", 0.2449, 0.3285, 0.7204]], "relaxed_in": "r²SCAN+rVV10", "starting_structure": "a calculated one from the Alexandria database"}, "values": {"sites": {"Sr1": {"Vzz_1e21_V_per_m2": -2.68, "asymmetry": 0.02, "isotope": "87Sr", "quadrupole_coupling_size_MHz": 19.8, "highest_NQR_line_MHz": 3.3}, "Sr2": {"Vzz_1e21_V_per_m2": -2.12, "asymmetry": 0.23, "isotope": "87Sr", "quadrupole_coupling_size_MHz": 15.6, "highest_NQR_line_MHz": 2.59}, "Pa": {"Vzz_1e21_V_per_m2": null}, "Pu": {"Vzz_1e21_V_per_m2": null}, "As1": {"Vzz_1e21_V_per_m2": -1.85, "asymmetry": 0.74, "Vzz_axis": "along b", "isotope": "75As", "quadrupole_coupling_size_MHz": 13.9, "highest_NQR_line_MHz": 7.55}, "As2": {"Vzz_1e21_V_per_m2": -1.82, "asymmetry": 0.91, "Vzz_axis": "at 41° to its shortest bond (to Pa)", "isotope": "75As", "quadrupole_coupling_size_MHz": 13.7, "highest_NQR_line_MHz": 7.75}}}, "ground_state": {"method": "r²SCAN+rVV10", "program": "dft", "energy_above_hull_meV_per_atom": 11, "magnetic_order": "ferromagnetic"}, "notes_on_the_results": {"notes": ["In 10²¹ V/m², Vzz comes out as +7.67 (asymmetry 0.02) at Pa and +10.8 (asymmetry 0.08) at Pu. That isn't given as a value, since the f shell may be partly filled, and this calculation can't be relied on for which of its orbitals are filled.", "By Löwdin's projections, As1's p orbital along the axis of Vzz holds 1.26 electrons, and the two across it 1.27 each on average; As2's p orbital along the axis of Vzz holds 1.26 electrons, and the two across it 1.27 each on average. These counts move charge from anions to cations, so they compare only between sites with like neighbours, and to about 0.03 electron. In our tests an imbalance of under 0.2 electron followed the gradient poorly.", "At Sr1 and Sr2, a coarser mesh of k-points may change the gradient by up to a quarter, or by 0.04 × 10²¹ V/m² where it is small.", "Where the asymmetry is near 1, Vzz's sign and axis say little.", "The remaining notes are on the crystal's structure and ground state.", "The ground state's moments on protactinium and plutonium are the spins alone, without the orbital moments that spin–orbit coupling brings. The real moments on protactinium and plutonium, and their order, may be quite different, and in many such metals they vanish.", "The ground state's Fermi level lies about 0.3 eV above a gap of about 0.3 eV, with 1 electron between them for every 12 atoms. DFT can miss strong correlation in the 5f bands of protactinium and plutonium, so the real states at the Fermi level may be quite different.", "Spin–orbit coupling takes the ground state's density of states at the Fermi level from 0.59 to 0.74 per eV per atom."]}, "run_times": {"this_property": ["r²SCAN+rVV10 single point with electric field gradients, 2 runs (12 atoms, spin-polarised): 2.2 min (288 k-points) and 13 min (576 k-points) on 16 vCPUs.", "r²SCAN+rVV10 single point (12 atoms, 288 k-points, spin-polarised): 6.4 min on 16 vCPUs (Intel Xeon).", "Together these used 5.7 vCPU-hours."]}}